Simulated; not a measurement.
{"formula": "Na3SbSe4", "space_group": "I-43m", "property": "Bader charges", "method": {"name": "r²SCAN+rVV10, with Bader's analysis of the density", "program": "our DFT code", "known_error": "In our tests on over 100 crystals, our DFT code's and VASP's mean charges of an element differed by 0.01 e in the median, and by about 0.3 e at most, in perchlorates, where our DFT code's match a calculation with all the electrons."}, "notes": ["A Bader charge is not an oxidation state: in a salt it's usually smaller, and in an alloy it also counts how the atoms share the space.", "Our own script averages the atoms' charges, and gives any maximum of the density on a bond between two like atoms of a non-metal or metalloid to those atoms.", "The values leave out spin–orbit coupling.", "The remaining notes are on the crystal's structure and ground state.", "The gap in r²SCAN+rVV10 is typically 20 to 30% too narrow, by our tests."], "structure": {"cell": {"a": 7.425}, "sites": [["Na", "6b", 0, 0.5, 0.5], ["Sb", "2a", 0, 0, 0], ["Se", "8c", 0.1936, 0.1936, 0.1936]], "relaxed_in": "r²SCAN+rVV10", "starting_structure": "a measured one from the Crystallography Open Database"}, "values": {"mean_charges_e": {"Na": 0.87, "Sb": 1.16, "Se": -0.94}, "mean_basin_volumes_Å3": {"Na": 10.4, "Sb": 20.6, "Se": 38.3}}, "ground_state": {"method": "r²SCAN+rVV10", "program": "our DFT code", "energy_above_hull_meV_per_atom": 0, "magnetic_order": "none"}, "run_times": {"this_property": ["Our DFT code, r²SCAN+rVV10 single point with Bader charges (8 atoms, 6×6×6 k-mesh): 13 s on 4 vCPUs (AMD EPYC)."]}}